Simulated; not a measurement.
{"formula": "Cs3Bi2I6Cl3", "space_group": "P-3m1", "property": "an insulator's quasiparticle gap, as photoemission measures it", "method": {"name": "G₀W₀, starting from the crystal as relaxed in r²SCAN+rVV10", "program": "dft", "settings": {"start": "PBE"}, "as_run": ["G₀W₀ from PBE, by the DFT code, on the structure that r²SCAN+rVV10 relaxed in the DFT code, with the screening's full dependence on frequency and without spin–orbit coupling or phonons."], "by_quantity": ["band gap, least direct gap: G₀W₀ from PBE"], "in_general": "One step of many-body perturbation theory corrects a starting functional's band edges for screened exchange and correlation. Excitons, phonons and spin–orbit coupling, which usually lower absorption edges, are left out. Started from r²SCAN it averaged 0.1 eV above 24 simple solids' measured gaps, and started from HSE06 0.3, scattering by 0.2. From r²SCAN, shallow filled d levels left gaps too narrow, by 1.4 eV in CuCl and 0.5 in ZnO, probably partly because our basis is incomplete. The DFT code calculates the quasiparticle levels. Our own scripts extrapolate them in plane waves and k-points, interpolate the corrections onto the crystal's denser bands, and for heavy atoms may estimate spin–orbit coupling from its effect in r²SCAN.", "caveats": ["One step of GW depends on its start. From PBE it usually leaves gaps too narrow, most with shallow filled d levels, or where it more than doubles PBE's gap."]}, "notes": ["G₀W₀ from PBE, by the DFT code, on the structure that r²SCAN+rVV10 relaxed in the DFT code, with the screening's full dependence on frequency and without spin–orbit coupling or phonons."], "caution": "Some of these results are doubtful; see the notes after them.", "structure": {"cell": {"a": 8.231, "c": 9.941}, "sites": [["Cs", "1a", 0, 0, 0], ["Cs", "2d", "1/3", "2/3", 0.3148], ["Bi", "2d", "1/3", "2/3", 0.8353], ["I", "6i", 0.163, 0.837, 0.67], ["Cl", "3e", 0.5, 0, 0]], "relaxed_in": "r²SCAN+rVV10", "starting_structure": "a calculated one, made by putting other elements into a structure from the Materials Project or the Crystallography Open Database and relaxing it with the learned potential PET-OMat"}, "values": {"band_gap_by_G₀W₀_from_PBE_in_eV": 3.25, "least_direct_gap_by_G₀W₀_from_PBE_in_eV": 3.32, "excess_of_the_least_direct_gap_over_the_band_gap_by_G₀W₀_from_PBE_in_eV": 0.07}, "notes_on_the_results": {"notes": ["Band gap by G₀W₀: 3.25 eV, indirect, from a point near k = (0.18, 0.01, 0) to Γ. At their nearest, the two edges' k-points lie 0.17 Å⁻¹ apart. The least direct gap is 3.32 eV, at Γ. Here k is in the reciprocal axes of the conventional cell.", "In PBE, G₀W₀'s two edge states lie 1.97 eV apart. With bare exact exchange in place of PBE's exchange and correlation they would lie 8.0 eV apart, so screening takes back 4.7 eV. The quasiparticles' weights Z are 0.77 at the top and 0.79 at the bottom.", "Convergence: 18 k-points, with the screening and the empty bands cut off at 100 eV, give an unconverged 3.10 eV. Extrapolating the mesh, from 8 and 18 points, changes that by +0.01 eV. Extrapolating the basis, by runs with harder PAW files and cutoffs of up to 260 eV on a coarser mesh, and by a remainder that is fitted to higher cutoffs in small cells, changes it by +0.14 eV. An edge lies between the mesh's points, where the correction is interpolated. The numerical error is about ±0.09 eV, mostly from interpolating between the mesh's k-points.", "Spin–orbit coupling narrows r²SCAN's gap by 0.72 eV."], "on_the_method": {"caveats": ["An edge lies between the mesh's points, where the correction is interpolated. The numerical error is about ±0.09 eV, mostly from interpolating between the mesh's k-points."], "uncertainty_of_the_calculation": {"band gap": "0.09 eV"}}}, "run_times": {"this_calculation": ["G₀W₀@PBE quasiparticle energies with their ground state, 2 runs (14 atoms): 3.9 min (1 k-point, 2,905 bands, 165 eV screening cutoff) and 5.9 min (2×2×2 k-mesh, 1,414 bands, 100 eV screening cutoff) on 16 vCPUs (Intel Xeon).", "G₀W₀@PBE quasiparticle energies with their ground state, 2 runs (14 atoms): 7.5 min (1 k-point, 5,650 bands, 260 eV screening cutoff) and 8.0 min (18 k-points, 1,414 bands, 100 eV screening cutoff) on 60 vCPUs (AMD EPYC).", "G₀W₀@PBE quasiparticle energies with their ground state, 2 runs (14 atoms, 1 k-point): 56 s (1,414 bands, 100 eV screening cutoff) and 2.6 min (1,523 bands, 105 eV screening cutoff) on 4 vCPUs (AMD EPYC).", "r²SCAN+rVV10 single point with band energies (14 atoms, 18 k-points, bands at 4 k-points): 8 s on 4 vCPUs (AMD EPYC).", "r²SCAN single point, 2 runs (14 atoms): 7 s (18 k-points) and 14 s (100 k-points) on 4 vCPUs (AMD EPYC).", "r²SCAN single point with band energies (14 atoms, 18 k-points, bands at 50 k-points): 16 s on 16 vCPUs (Intel Xeon).", "r²SCAN single point with band energies, 3 runs (14 atoms, 18 k-points): from 7 s (bands at 1 k-point) to 15 s (bands at 19 k-points) on 4 vCPUs (AMD EPYC), summing to 35 s.", "r²SCAN+SOC single point with band energies (14 atoms, 18 k-points, with a search for the band edges over many further k-points): 19 s on 16 vCPUs (AMD EPYC).", "Together these used 19 vCPU-hours."]}}